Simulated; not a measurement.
{"formula": "Ag8TeBr6", "space_group": "R-3", "property": "relaxed structure and formation energy", "method": {"name": "r²SCAN+rVV10", "program": "dft"}, "notes": ["A learned potential took the relaxation's first steps, and DFT finished it. No distortion of lower symmetry was looked for, except any that an order of spins or orbitals brings, so the crystal may be unstable against one.", "The values with spin–orbit coupling rest on a further run, with no atom moved. All the others leave it out.", "The hull is built from a list of measured and predicted phases of these elements, in the same method. Most of those were relaxed by a learned potential and then loosely by DFT, which in a few left the potential's cell as it was.", "In our tests the cohesive energies of 22 transition metals missed by 0.4 eV per atom on average, and a compound carries its elements' errors in proportion.", "A label such as Ag1 counts that element's sites, in the structure's order.", "The formation energy is relative to fcc Ag, trigonal Te and solid Br₂.", "Our list of phases has no other structure of this formula, so none was compared.", "r²SCAN+rVV10 puts Cu's and Ag's filled d levels too high, so such a compound's gap is typically 1 to 2 eV too narrow, and can close."], "caution": "Some of these results are doubtful; see the notes after them.", "structure": {"cell": {"a": 11.229, "c": 10.097}, "sites": [["Ag", "6c", 0, 0, 0.2943], ["Ag", "18f", 0.051, 0.2399, 0.1453], ["Te", "3a", 0, 0, 0], ["Br", "18f", 0.0301, 0.2474, 0.648]], "relaxed_in": "r²SCAN+rVV10", "before_relaxation": {"source": "a calculated one from the Alexandria database", "space_group": "R-3", "cell": {"a": 11.375, "c": 10.5}, "sites": [["Ag", "6c", 0, 0, 0.2791], ["Ag", "18f", 0.0588, 0.2477, 0.1361], ["Te", "3a", 0, 0, 0], ["Br", "18f", 0.0248, 0.2444, 0.65]]}}, "values": {"formation_energy_eV_per_atom": -0.326, "energy_above_hull_meV_per_atom": 42, "cohesive_energy_eV_per_atom": 2.78, "band_gap_eV": 0.62, "gap_is_direct": false, "least_direct_gap_eV": 0.92, "density_g_per_cm3": 6.64, "volume_Å3_per_atom": 24.5, "magnetic_order": "none", "formation_energy_with_spin_orbit_eV_per_atom": -0.32, "band_gap_with_spin_orbit_eV": 0.61, "least_direct_gap_with_spin_orbit_eV": 0.85, "dimensions_of_bonding": 3, "is_polar": false, "nearest_neighbours_Å": {"Ag–Br": 2.69, "Ag–Te": 2.86}, "neighbours": {"Ag1": "3 Br at 2.69 Å, 3 Ag at 2.88 Å and 1 Te at 2.97 Å [AgBr₃Te tetrahedron, angles 103 to 115°]", "Ag2": "5 Br at 2.77 to 3.45 Å, 1 Te at 2.86 Å and 1 Ag at 2.88 Å [AgBr₅Te octahedron, uneven bonds, angles 81 to 96°]", "Te": "8 Ag (6 at 2.86 and 2 at 2.97 Å)", "Br": "6 Ag at 2.69 to 3.45 Å"}, "lowest_mixture_of_other_formulas": [{"formula": "AgBr", "space_group": "Fm-3m", "share_of_atoms": 0.733, "formation_energy_eV_per_atom": -0.436, "structure_is_from": "the Materials Project"}, {"formula": "Ag5Te2Br", "space_group": "Pnma", "share_of_atoms": 0.267, "formation_energy_eV_per_atom": -0.181, "structure_is_from": "the Materials Project"}], "energy_above_that_mixture_meV_per_atom": 42}, "notes_on_the_results": {"notes": ["With a gap as narrow as this crystal's, r²SCAN+rVV10 can put the wrong valley lowest, as it does in Ge.", "Through its 1 Te and 3 Br, Ag1 shares faces with 3 Ag, and corners with 13 Ag (Ag–Br/Te–Ag 113 to 180°). Through its 1 Te and 5 Br, Ag2 shares a face with 1 Ag, edges with 10 Ag, and corners with 9 Ag (Ag–Br/Te–Ag 113 to 180°).", "No lower state came from starting with parallel or opposed spins.", "The band gap is indirect, from the zone-boundary point k = (0.5, 0, 0.5) to Γ. The least direct gap lies at Γ. Here k is in the reciprocal axes of the conventional cell."], "on_the_method": {"known_error": "On compounds with a large volume per atom in our tests, it missed measured formation enthalpies by 0.06 eV per atom and volumes by 1.7% on average. Its competing phases and elements may have used any of our builds. Put on one zero, their energies agreed within 0.13 meV per atom in nine of ten, but about one magnetic run in fifty ended in another state."}}, "run_times": {"relaxation_and_ground_state": ["The learned potential PET-MAD, first guess at the structure, which DFT may not use (15 atoms): 18 s on 4 vCPUs (AMD EPYC).", "r²SCAN+rVV10 single point, 3 runs (15 atoms): from 13 s (54 k-points, light settings) to 17 s (54 k-points) on 4 vCPUs (Intel Xeon), summing to 47 s.", "r²SCAN+rVV10 single point, 3 runs (15 atoms): from 12 s (54 k-points, spin-polarised, light settings) to 18 s (5×5×5 k-mesh) on 16 vCPUs (Intel Xeon), summing to 45 s.", "r²SCAN+rVV10 relaxation (15 atoms, 54 k-points, 5 steps): 14 s on 16 vCPUs (Intel Xeon).", "r²SCAN+rVV10 single point with band energies, 2 runs (15 atoms, 81 k-points): 19 s (bands at 80 k-points) and 23 s (bands at 25 k-points) on 16 vCPUs (Intel Xeon).", "r²SCAN+rVV10+SOC single point with band energies (15 atoms, 54 k-points, bands at 8 k-points): 27 s on 16 vCPUs (Intel Xeon).", "Together these used 38 vCPU-minutes."]}}